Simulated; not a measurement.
{"material": "amorphous SiO₂/largely crystalline HfO₂ with an oxide layer of 75% Ti and 25% Ho", "family": "dipole layers between amorphous silica and largely crystalline hafnia", "design": {"dopant": "Ho", "codopant": "Ti", "share": 75}, "added_cations_1e14_per_cm2": {"Ho": 1.81, "Ti": 5.44}, "method": "Learned potentials made this structure. NEP89 quenched the two films, and PET-MAD relaxed them, and then, with every mass set to 25 u, melted the middle of the stack at 5000 K, held it at 3200 K for 4.5 ps, cooled it to 1400 K in 9 ps and then to 100 K, and relaxed it. r²SCAN in our DFT code at 500 eV (PAW, Γ point, dipole correction) then relaxed it for up to 12 steps, towards 0.12 eV/Å. Atoms tagged 0 stayed where the potentials put them, and those tagged 2 moved as one body. The undoped stacks' and crystalline oxides' values were calculated beforehand in our DFT code, with the same PAW files. A threshold shift is the vacuum step of a blank, which is the same stack with a layer of HfO₂, less this stack's. The learned potential is poor for open 4f shells, so it melted Y in place of Ho, and only the DFT relaxation tells the two apart. There Ho is trivalent, with its 4f electrons held in the core, so their levels are left out of the gap.", "check_against_measurements": "This method missed its check: for six elements, differences between mean shifts were 0.32 V off, where 0.25 was allowed and predicting no change gives 0.44. That supports a large change's direction, and not its size. The other quantities are unchecked. No measured shift was compared for Ho. Measured with Ti alone, in other stacks: about +0.25 V for 1 nm of its oxide (Maeng et al., Applied Physics Letters 96, 082905, 2010).", "limits": "There is no silicon channel, gate metal or fixed charge, and the layer was put at the interface by hand. The potentials have no explicit long-range electrostatics. PET-MAD's energies favour large dipoles more than r²SCAN's do, so it probably exaggerates differences between layers. The slab's free faces can set its gap. The melt's height is fixed by an assumed volume for each oxide, which the added thickness mostly repeats.", "note": "This is one small glass. Its step scatters from glass to glass by 0.6 to 1.2 V, depending on the layer, so only the mean of many is a prediction. A state's shares are as our DFT code divides it among the atoms, and another division would give other shares.", "caution": "Some of these results are doubtful; see the notes after them.", "zero_of_the_shifts": "The blank only adds HfO₂ to HfO₂, which should shift nothing, yet its vacuum step lies 0.26 ± 0.05 V from that of the stack with no layer, for an unknown cause. So the zero of these shifts is unsure by about that much, and those from the blank were mostly more negative than the measured ones. This layer's mean shift is negative from the blank and positive from the stack with no layer, so the calculation doesn't show which way it moves a threshold.", "threshold_shift_of_all_cells_V": {"mean": -0.212, "standard_error": 0.063, "cells": 127, "mean_from_the_stack_with_no_layer": 0.057}, "r2SCAN": {"vacuum_step_hafnia_less_silica_eV": -1.211, "slab_gap_eV": 3.266, "highest_filled_state_shares": {"O": 0.94, "Si": 0.01, "Hf": 0.03, "Ti": 0.02, "Ho": 0.0}, "lowest_empty_state_shares": {"O": 0.22, "Si": 0.0, "Hf": 0.03, "Ti": 0.74, "Ho": 0.01}, "threshold_shift_V": -0.792, "largest_force_left_eV_per_angstrom": 0.107, "dopants": {"Ho": {"effective_coordination_number": 4.8, "oxygen_bond_angstrom": 2.262, "share_of_its_oxygens_on_Si": 0.5, "share_of_its_oxygens_on_Hf": 0.5}, "Ti": {"effective_coordination_number": 4.62, "oxygen_bond_angstrom": 1.891, "share_of_its_oxygens_on_Si": 0.42, "share_of_its_oxygens_on_Hf": 0.58}}, "Si_O_Si_bridges": 42, "oxygens_on_one_Si": 12, "O_O_bonds": 0}, "structure_from_the_learned_potentials": {"cell_angstrom": [10.5, 10.5, 30.0], "elements": "O O Si O Si Si Si O O O O Si O O O O O O O Si O Si O Si O Si Si O O Si O Si O O O O O Si O O Si O Si Si O O Si O O O O Si Si O O O Si O Si O O O O O O O O Si O Si Si O Hf O O Hf O Hf O O Hf O Hf O O O O O Hf Hf O O Hf O O O O Hf O O Hf O O O O O O O Hf Hf O O O O Hf O Hf O Hf Hf O O Hf Hf Hf O O Hf O O Hf O Hf O O O O Hf O Hf O O O O O O O Ti O O O O O O O Ti O Ti Ti Ho O Ti Ho Ti O O O", "tags": "01110001101101101001010101101101101111000100010111111011000110001001110122111111122221211221121121211211112212212122222112221121222221112211212111111111111111111111111", "positions_angstrom": [[1.367, 3.552, 9.497], [1.954, 4.872, 14.292], [6.842, 4.952, 10.017], [3.702, 3.065, 12.914], [2.68, 0.043, 7.702], [1.785, 3.06, 8.0], [7.221, 2.867, 6.385], [5.024, 6.984, 13.117], [9.038, 10.156, 11.37], [1.906, 1.447, 7.934], [2.622, 7.991, 13.734], [3.549, 7.394, 12.517], [5.672, 4.278, 9.089], [0.035, 2.627, 15.27], [5.9, 4.527, 13.422], [3.459, 10.0, 9.048], [2.289, 1.466, 14.402], [0.466, 3.497, 7.075], [2.461, 7.602, 9.027], [8.45, 2.764, 11.618], [6.526, 1.433, 5.984], [9.142, 7.101, 12.764], [8.234, 2.994, 7.738], [7.532, 10.483, 10.904], [9.153, 5.465, 7.008], [5.067, 3.195, 13.811], [9.178, 3.438, 14.762], [6.089, 9.77, 7.218], [6.347, 10.043, 11.934], [5.466, 0.314, 13.062], [8.081, 5.749, 9.326], [10.189, 9.058, 11.16], [9.862, 2.498, 10.868], [5.876, 3.805, 6.598], [0.819, 9.138, 12.305], [9.392, 7.615, 11.231], [5.979, 5.886, 11.031], [0.873, 3.033, 10.957], [10.291, 7.312, 8.321], [7.688, 7.738, 7.796], [4.943, 3.433, 7.909], [8.738, 3.022, 13.229], [8.811, 6.591, 8.129], [9.366, 3.856, 6.855], [3.839, 0.305, 6.554], [3.767, 8.328, 11.199], [5.399, 0.698, 6.95], [1.777, 1.856, 11.665], [7.764, 6.289, 12.885], [0.19, 6.486, 13.126], [10.45, 7.526, 15.771], [1.456, 5.414, 12.883], [6.182, 5.939, 12.639], [5.242, 8.067, 9.008], [5.941, 1.845, 13.456], [0.814, 4.288, 11.949], [3.756, 8.474, 9.579], [8.5, 3.417, 5.466], [6.584, 8.789, 8.386], [3.908, 0.466, 12.548], [9.451, 4.977, 15.108], [1.533, 9.385, 7.405], [3.312, 3.668, 7.698], [7.314, 9.8, 9.434], [5.522, 9.913, 14.386], [0.505, 9.265, 9.798], [5.182, 1.82, 8.141], [1.766, 0.304, 15.492], [7.65, 4.02, 11.048], [2.872, 1.67, 12.832], [1.046, 8.33, 8.584], [7.485, 1.583, 11.07], [8.411, 9.601, 23.0], [4.913, 0.536, 24.527], [6.642, 9.424, 19.009], [1.6, 0.068, 19.048], [1.47, 9.367, 20.79], [6.687, 6.786, 16.879], [7.411, 7.618, 15.218], [4.907, 9.335, 20.853], [10.074, 2.774, 20.403], [10.158, 5.469, 22.718], [1.406, 4.35, 23.004], [3.161, 0.213, 22.715], [3.159, 5.46, 22.709], [8.542, 6.746, 20.445], [10.161, 0.218, 22.707], [4.867, 4.072, 20.808], [1.458, 5.388, 19.154], [6.66, 6.936, 24.1], [1.408, 0.535, 24.528], [2.94, 9.804, 15.862], [4.93, 0.159, 19.142], [1.406, 2.977, 24.478], [4.938, 1.551, 20.638], [10.018, 4.356, 19.174], [4.905, 2.978, 24.482], [4.841, 5.363, 19.142], [3.158, 2.934, 22.522], [8.35, 8.055, 17.427], [6.687, 2.644, 20.463], [8.408, 5.789, 24.534], [5.152, 0.582, 17.033], [1.463, 4.061, 20.826], [1.392, 6.832, 20.653], [1.24, 1.58, 20.331], [10.159, 8.192, 22.521], [6.659, 8.19, 22.517], [6.658, 7.978, 20.43], [10.16, 6.939, 24.106], [4.91, 5.787, 24.523], [5.452, 5.141, 17.11], [10.161, 2.942, 22.52], [8.317, 4.046, 20.906], [3.161, 6.934, 24.097], [3.16, 8.186, 22.513], [10.161, 1.685, 24.102], [6.661, 0.217, 22.71], [6.661, 1.683, 24.105], [3.152, 2.718, 20.354], [8.451, 1.467, 20.618], [8.411, 0.535, 24.528], [1.41, 9.6, 22.999], [3.16, 1.683, 24.106], [10.232, 8.001, 20.256], [3.172, 4.008, 18.782], [8.409, 8.23, 24.473], [3.192, 7.943, 20.394], [4.909, 8.228, 24.471], [8.412, 2.977, 24.476], [4.909, 4.345, 23.003], [6.661, 5.465, 22.712], [8.41, 4.352, 23.005], [8.451, 9.275, 20.8], [1.102, 4.952, 17.059], [3.173, 6.53, 18.861], [1.412, 8.229, 24.472], [4.911, 9.599, 22.999], [8.729, 10.5, 16.587], [8.36, 0.044, 19.1], [1.412, 5.788, 24.529], [3.223, 9.344, 18.879], [6.655, 2.938, 22.524], [8.377, 5.441, 17.402], [0.018, 6.787, 18.525], [6.709, 1.448, 18.748], [9.279, 8.392, 13.732], [8.317, 5.268, 19.306], [4.911, 6.819, 20.667], [10.239, 9.639, 18.917], [2.666, 6.102, 12.048], [6.615, 6.553, 18.951], [5.225, 8.162, 16.86], [0.525, 10.001, 14.874], [1.196, 0.997, 16.881], [4.76, 9.659, 16.021], [3.226, 1.348, 18.832], [10.093, 5.973, 16.704], [0.813, 8.395, 13.966], [6.209, 2.909, 16.981], [6.737, 4.007, 18.973], [9.689, 1.501, 16.645], [2.226, 3.538, 15.805], [8.79, 8.61, 15.813], [8.169, 2.701, 15.891], [4.601, 3.156, 15.369], [9.617, 1.777, 18.409]]}, "structure_after_r2SCAN": {"cell_angstrom": [10.5, 10.5, 30.0], "elements": "O O Si O Si Si Si O O O O Si O O O O O O O Si O Si O Si O Si Si O O Si O Si O O O O O Si O O Si O Si Si O O Si O O O O Si Si O O O Si O Si O O O O O O O O Si O Si Si O Hf O O Hf O Hf O O Hf O Hf O O O O O Hf Hf O O Hf O O O O Hf O O Hf O O O O O O O Hf Hf O O O O Hf O Hf O Hf Hf O O Hf Hf Hf O O Hf O O Hf O Hf O O O O Hf O Hf O O O O O O O Ti O O O O O O O Ti O Ti Ti Ho O Ti Ho Ti O O O", "tags": "01110001101101101001010101101101101111000100010111111011000110001001110122111111122221211221121121211211112212212122222112221121222221112211212111111111111111111111111", "positions_angstrom": [[1.367, 3.552, 9.497], [1.964, 4.824, 14.222], [6.834, 4.964, 10.002], [3.703, 3.051, 12.79], [2.68, 0.043, 7.702], [1.785, 3.06, 8.0], [7.221, 2.867, 6.385], [5.014, 6.935, 13.109], [9.038, 10.174, 11.364], [1.906, 1.447, 7.934], [2.628, 7.964, 13.702], [3.553, 7.358, 12.49], [5.672, 4.278, 9.089], [0.043, 2.675, 15.138], [5.91, 4.485, 13.359], [3.459, 10.0, 9.048], [2.294, 1.458, 14.293], [0.466, 3.497, 7.075], [2.461, 7.602, 9.027], [8.427, 2.757, 11.546], [6.526, 1.433, 5.984], [9.153, 7.077, 12.709], [8.234, 2.994, 7.738], [7.531, 10.483, 10.888], [9.153, 5.465, 7.008], [5.042, 3.164, 13.722], [9.186, 3.479, 14.635], [6.089, 9.77, 7.218], [6.35, 10.024, 11.898], [5.413, 0.279, 12.983], [8.081, 5.749, 9.326], [10.179, 9.067, 11.151], [9.827, 2.501, 10.778], [5.876, 3.805, 6.598], [0.823, 9.141, 12.28], [9.38, 7.622, 11.185], [5.975, 5.91, 11.002], [0.834, 3.021, 10.926], [10.291, 7.312, 8.321], [7.688, 7.738, 7.796], [4.943, 3.433, 7.909], [8.727, 3.006, 13.14], [8.811, 6.591, 8.129], [9.366, 3.856, 6.855], [3.839, 0.305, 6.554], [3.781, 8.315, 11.193], [5.399, 0.698, 6.95], [1.728, 1.831, 11.6], [7.771, 6.267, 12.849], [0.212, 6.488, 13.053], [10.476, 7.558, 15.644], [1.457, 5.39, 12.832], [6.184, 5.919, 12.608], [5.242, 8.067, 9.008], [5.904, 1.796, 13.409], [0.771, 4.272, 11.917], [3.756, 8.474, 9.579], [8.5, 3.417, 5.466], [6.584, 8.789, 8.386], [3.886, 0.461, 12.406], [9.439, 5.021, 14.951], [1.533, 9.385, 7.405], [3.312, 3.668, 7.698], [7.314, 9.8, 9.434], [5.39, 9.831, 14.27], [0.505, 9.265, 9.798], [5.182, 1.82, 8.141], [1.745, 0.319, 15.377], [7.622, 4.022, 11.024], [2.859, 1.66, 12.725], [1.046, 8.33, 8.584], [7.459, 1.582, 11.014], [8.462, 9.576, 22.79], [4.964, 0.512, 24.317], [6.692, 9.414, 18.811], [1.654, 0.064, 18.845], [1.521, 9.36, 20.579], [6.722, 6.791, 16.709], [7.365, 7.747, 15.084], [4.959, 9.312, 20.649], [10.114, 2.772, 20.199], [10.21, 5.444, 22.508], [1.458, 4.325, 22.794], [3.212, 0.188, 22.505], [3.21, 5.436, 22.499], [8.597, 6.74, 20.244], [10.212, 0.193, 22.497], [4.908, 4.059, 20.588], [1.503, 5.387, 18.97], [6.712, 6.912, 23.89], [1.46, 0.51, 24.318], [2.86, 9.779, 15.808], [4.978, 0.139, 18.958], [1.457, 2.952, 24.268], [4.987, 1.535, 20.446], [10.057, 4.377, 19.002], [4.957, 2.954, 24.272], [4.879, 5.356, 18.935], [3.21, 2.91, 22.312], [8.399, 8.041, 17.284], [6.73, 2.626, 20.257], [8.459, 5.764, 24.324], [5.167, 0.52, 16.853], [1.524, 4.049, 20.615], [1.431, 6.823, 20.465], [1.277, 1.583, 20.105], [10.21, 8.167, 22.311], [6.711, 8.165, 22.307], [6.704, 7.97, 20.228], [10.212, 6.914, 23.896], [4.961, 5.762, 24.313], [5.524, 5.122, 16.907], [10.212, 2.917, 22.31], [8.349, 4.03, 20.706], [3.212, 6.909, 23.886], [3.211, 8.162, 22.303], [10.213, 1.66, 23.892], [6.713, 0.193, 22.5], [6.712, 1.658, 23.895], [3.198, 2.71, 20.142], [8.494, 1.457, 20.42], [8.462, 0.511, 24.318], [1.461, 9.576, 22.789], [3.212, 1.659, 23.896], [10.281, 8.012, 20.051], [3.213, 3.989, 18.549], [8.461, 8.206, 24.263], [3.234, 7.926, 20.189], [4.96, 8.204, 24.261], [8.463, 2.952, 24.265], [4.961, 4.321, 22.793], [6.712, 5.44, 22.502], [8.462, 4.328, 22.795], [8.504, 9.264, 20.583], [1.119, 4.938, 16.903], [3.208, 6.52, 18.666], [1.463, 8.204, 24.262], [4.962, 9.575, 22.789], [8.7, 10.528, 16.488], [8.399, 0.043, 18.887], [1.463, 5.763, 24.319], [3.274, 9.333, 18.683], [6.706, 2.914, 22.314], [8.425, 5.456, 17.24], [0.081, 6.814, 18.334], [6.744, 1.444, 18.536], [9.289, 8.379, 13.654], [8.335, 5.259, 19.13], [4.953, 6.803, 20.455], [10.292, 9.661, 18.712], [2.672, 6.075, 11.997], [6.661, 6.535, 18.773], [5.202, 8.09, 16.78], [0.475, 10.038, 14.787], [1.214, 1.085, 16.737], [4.693, 9.573, 15.924], [3.282, 1.338, 18.638], [10.132, 5.995, 16.568], [0.829, 8.387, 13.932], [6.225, 2.9, 16.815], [6.775, 3.991, 18.766], [9.687, 1.531, 16.478], [2.254, 3.503, 15.744], [8.793, 8.661, 15.685], [8.175, 2.729, 15.756], [4.564, 3.13, 15.274], [9.634, 1.822, 18.225]]}, "notes_on_the_results": {"known_limit": "Where our DFT code holds a lanthanide's 4f shell in the core, it uses pslibrary's PAW files with an added f projector. That projector was set by agreement with VASP, so a repeat in VASP isn't wholly independent. "}, "run_times": ["melt and quench of 2 cells with the learned potential PET-MAD, 64 runs (167 atoms): 1,998 to 6,622 s each on 4 vCPUs (AMD EPYC, Intel Xeon).", "r²SCAN relaxation in our DFT code, 128 runs (167 atoms): 124 to 1,223 s each on 16 vCPUs (AMD EPYC, Intel Xeon).", "HSE06 single point in our DFT code, 4 runs (167 atoms): 518 to 1,206 s each on 16 vCPUs (AMD EPYC, Intel Xeon)."]}